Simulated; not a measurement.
{"formula": "CsPb2TiCl8", "space_group": "P-1", "property": "electric field gradients and quadrupole couplings", "method": {"name": "r²SCAN+U+rVV10 (U = 1.4 eV on Ti)", "program": "dft", "known_error": "In our tests on 74 crystals, none a known magnet or with a U, 83 quadrupole couplings lay typically 10% from the measured ones, but small ones can be far off, and in four salts with nearly degenerate d orbitals Fe's Mössbauer splittings were mostly 1.6 to 3 times too large."}, "notes": ["The gradients are for atoms at rest. Vzz is the tensor's principal value of largest size. A coupling is the size of eQVzz/h, for the isotope's tabulated quadrupole moment Q (Stone, IAEA, INDC(NDS)-0833, 2021). A site's number counts its element's sites in the structure's order.", "Spin–orbit coupling is left out, which can move the gradients at and beside Pb. In our tests it moved some heavy elements' by next to nothing, and Bi's in Bi₂Se₃ by over half.", "We haven't compared a gradient at Pb with measurement, so the known error doesn't cover it.", "The gradients are those of the magnetic state, whose order, uneven filling of the orbitals or slight distortion can give a site a gradient or an asymmetry that the structure's symmetry forbids. Where it makes a site's atoms differ, the largest is given. An NQR line leaves out the hyperfine field of that order, which would split it.", "The remaining notes are on the crystal's structure and ground state.", "In our tests on five chlorides and bromides, the gap in r²SCAN with a U was up to 1.5 eV too narrow.", "r²SCAN+U+rVV10 can choose the wrong magnetic order, or give one to a crystal that really has none.", "A U can give moments to a compound with one d electron that really has none, as it does the metal SrVO₃, and VO₂, whose ions really pair."], "caution": "Some of these results are doubtful; see the notes after them.", "values": {"sites": {"Cs": {"Vzz_1e21_V_per_m2": 3.71, "asymmetry": 0.88, "isotope": "133Cs", "quadrupole_coupling_size_MHz": 0.308, "highest_NQR_line_MHz": 0.06}, "Pb": {"Vzz_1e21_V_per_m2": -13.9, "asymmetry": 0.47}, "Ti": {"Vzz_1e21_V_per_m2": 8.06, "asymmetry": 0.33, "isotope": "49Ti", "quadrupole_coupling_size_MHz": 48.1, "highest_NQR_line_MHz": 10.2}, "Cl1": {"Vzz_1e21_V_per_m2": -6.31, "asymmetry": 0.37, "Vzz_axis": "at 87° to its shortest bond (to Ti)", "isotope": "35Cl", "quadrupole_coupling_size_MHz": 12.5, "highest_NQR_line_MHz": 6.37}, "Cl2": {"Vzz_1e21_V_per_m2": 4.37, "asymmetry": 0.36, "Vzz_axis": "towards a neighbouring Ti", "isotope": "35Cl", "quadrupole_coupling_size_MHz": 8.63, "highest_NQR_line_MHz": 4.41}, "Cl3": {"Vzz_1e21_V_per_m2": 4.19, "asymmetry": 0.6, "Vzz_axis": "towards a neighbouring Ti", "isotope": "35Cl", "quadrupole_coupling_size_MHz": 8.28, "highest_NQR_line_MHz": 4.38}, "Cl4": {"Vzz_1e21_V_per_m2": 6.51, "asymmetry": 0.61, "Vzz_axis": "at 28° to its shortest bond (to Pb)", "isotope": "35Cl", "quadrupole_coupling_size_MHz": 12.9, "highest_NQR_line_MHz": 6.82}}}, "structure": {"cell": {"a": 6.734, "b": 6.578, "c": 8.247, "alpha": 72.29, "beta": 90.92, "gamma": 91.74}, "sites": [["Cs", "1a", 0, 0, 0], ["Pb", "2i", 0.4622, 0.4586, 0.2658], ["Ti", "1g", 0, 0.5, 0.5], ["Cl", "2i", 0.0389, 0.421, 0.2274], ["Cl", "2i", 0.2532, 0.7786, 0.4071], ["Cl", "2i", 0.2499, 0.2417, 0.6261], ["Cl", "2i", 0.4743, 0.7734, 0.9604]], "relaxed_in": "r²SCAN+U+rVV10 (U = 1.4 eV on Ti)", "starting_structure": "a calculated one from the Alexandria database"}, "ground_state": {"method": "r²SCAN+U+rVV10", "program": "dft", "energy_above_hull_meV_per_atom": 40, "magnetic_order": "ferromagnetic", "kind_of_order_is_decided_in_this_method": false}, "notes_on_the_results": {"notes": ["By Löwdin's projections, Cl1's p orbital along the axis of Vzz holds 1.89 electrons, and the two across it 1.79 each on average; Cl2's p orbital along the axis of Vzz holds 1.78 electrons, and the two across it 1.84 each on average; Cl4's p orbital along the axis of Vzz holds 1.73 electrons, and the two across it 1.85 each on average. These counts move charge from anions to cations, so they compare only between sites with like neighbours, and to about 0.03 electron. In our tests an imbalance of under 0.2 electron followed the gradient poorly.", "Where the asymmetry is near 1, Vzz's sign and axis say little.", "The remaining notes are on the crystal's structure and ground state.", "The magnetic order is undecided, since the lowest states are too close to rank with confidence.", "The gap depends on the order: in r²SCAN+U+rVV10 and on the same k-points, another state, with opposed spins and no net moment, has a gap that is 0.06 eV wider.", "The electrons with a U may settle in several states, and this is the lowest that a search found in this cell."]}, "run_times": {"this_property": ["r²SCAN+U+rVV10 single point with electric field gradients (12 atoms, 144 k-points, spin-polarised): 42 s on 16 vCPUs (Intel Xeon).", "r²SCAN+U+rVV10 single point (12 atoms, 144 k-points, spin-polarised): 94 s on 16 vCPUs (AMD EPYC).", "Together these used 36 vCPU-minutes."]}}